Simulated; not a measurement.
{"formula": "BaSrCa2Sb2O", "space_group": "I4mm", "property": "effective masses", "method": {"name": "r²SCAN+rVV10 without spin–orbit coupling or phonons, as the bare bands' conductivity masses, averaged over each edge's carriers at 300 K", "program": "The DFT code and BoltzTraP2 26.3.1", "known_error": "In our tests against HSE06 with spin–orbit coupling, r²SCAN's mean masses were 8% off for the electrons of 12 semiconductors and 13% off for the holes of nine, which were mostly too light."}, "notes": ["A carrier's mass is the harmonic mean over directions.", "The distance to the next band is the least at one k-point, among the states within 0.1 eV of the edge.", "Spin–orbit coupling on its heavy atoms can change the masses markedly.", "Coordinates of k are in the reciprocal axes of the conventional cell.", "The remaining notes are on the crystal's structure and ground state.", "Without spin–orbit coupling, a narrow gap in r²SCAN+rVV10 of a compound of Sb, Te, Hg or Tl can be too wide as well as too narrow.", "With spin–orbit coupling a gap in r²SCAN+rVV10 is usually too narrow, so it needn't be nearer the real one than the gap without."], "values": {"electron_mass_mₑ": 0.23, "electron_masses_by_direction_mₑ": {"in the ab plane": 0.16, "along c": 1.1}, "electron_density_of_states_mass_mₑ": 0.29, "effective_density_of_conduction_states_at_300_K_per_cm3": 4e+18, "conduction_bottom_at": "zone-boundary point k = (0, 0, 1)", "distance_to_the_next_conduction_band_eV": 1.0, "hole_mass_mₑ": 0.32, "hole_masses_by_direction_mₑ": {"in the ab plane": 0.22, "along c": 5.7}, "hole_density_of_states_mass_mₑ": 1.0, "effective_density_of_valence_states_at_300_K_per_cm3": 2.6e+19, "valence_top_at": "zone-boundary point k = (0, 0, 1)", "distance_to_the_next_valence_band_eV": 0.0}, "structure": {"cell": {"a": 4.823, "c": 17.336}, "sites": [["Ba", "2a", 0, 0, 0], ["Sr", "2a", 0, 0, 0.3303], ["Ca", "4b", 0, 0.5, 0.1719], ["Sb", "2a", 0, 0, 0.5415], ["Sb", "2a", 0, 0, 0.8003], ["O", "2a", 0, 0, 0.1794]], "relaxed_in": "r²SCAN+rVV10", "starting_structure": "a calculated one from the Open Quantum Materials Database"}, "ground_state": {"method": "r²SCAN+rVV10", "program": "dft", "energy_above_hull_meV_per_atom": 4, "magnetic_order": "none"}, "notes_on_the_results": {"notes": ["Two bands meet at the valence top."]}, "run_times": {"this_property": ["r²SCAN+rVV10 single point with band energies, 4 runs (7 atoms, 75 k-points): from 8 s (bands at 1 k-point) to 23 s (bands at 88 k-points) on 4 vCPUs (AMD EPYC), summing to 62 s.", "r²SCAN+rVV10 single point with band energies, 3 runs (7 atoms, 75 k-points): from 10 s (bands at 245 k-points) to 15 s (bands at 320 k-points) on 16 vCPUs (AMD EPYC), summing to 39 s.", "BoltzTraP2, band interpolation and Boltzmann transport (7 atoms, 4 bands, 401 irreducible k-points): 10 s on 4 vCPUs (Intel Xeon).", "Together these used 15 vCPU-minutes."]}}